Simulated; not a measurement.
{"material": "amorphous Si₀.₈Ba₀.₂O₁.₈ on 4H-SiC", "family": "amorphous insulators on GaN and silicon carbide", "design": {"channel": "4H-SiC", "host": "Si", "guest": "Ba", "share": 0.2, "nitrogen": 0}, "what": "one periodic stack of amorphous Si₀.₈Ba₀.₂O₁.₈ and 4H-SiC(0001), with two interfaces", "formula": "Ba7C120H24O75Si148", "method": "Quenched from the melt with the learned potential PET-MAD, and partly relaxed in r²SCAN with the channel's inner planes held. The barriers use this stack's line-up, HSE06 edges for the channel, and dielectric-dependent PBE0 edges for the vibrating glass. The channel is two mirrored halves, whose backs are capped with hydrogen and face each other across a gap.", "check_against_measurements": {"summary": "Barriers for holes were compared with 18 photoemission values from three groups, mostly of simple oxides on GaN. A change of insulator within one group's values was 0.63 eV off, against 1.03 eV for predicting no change, but among the metal oxides alone it was hardly better than predicting no change. Barriers for electrons failed the same check (1.6 eV off, no better than no change), and oxynitrides, the interface's own dipole and the other properties are unchecked.", "properties": {"barrier for holes": {"bar": "missed, with an error in a change of 0.63 eV, where 0.5 was allowed and predicting no change gives 1.03", "least_change_taken_as_resolved": "0.65 eV"}}, "failed": {"barrier for electrons": "an error in a change of 1.63 eV, against a bar of 0.50 and 1.60 for predicting no change"}}, "known_limit": "Against 12 measured cases on GaN and SiC, ten of this method's conduction edges were within about 0.8 eV, as often high as low. MgO's was about 3 eV too low, and that of an oxide of Al and Ti 1.5 eV too high. So a change in the barrier for electrons between insulators was no better than predicting none.", "caveats": ["By our own rule, a cell is partly crystallised if its cations' strongest Bragg peak is over half a perfect crystal's. Glassy ones have 0.15 to 0.4 of it, and some lie between.", "The hybrid's gaps of these glasses can miss those of real films by about 2 eV either way. Silica's is 9.9 eV against a measured 8.9 (Afanas'ev and Stesmans, 2000), and MgO's barriers on GaN are 2.3 eV for holes and 0.1 for electrons, against a measured 1.2 and 2.8 (Supardan and colleagues, 2019)."], "against_photoemission": "This very pair wasn't compared. In the check's SiO₂ on 4H-SiC, the insulator's conduction edge over the channel's valence edge is 0.13 eV above one group's measured value, and the barrier for holes is 0.88 eV above one group's measured value. This design may miss by another amount.", "quench_ps": 13.8, "partly_crystallised": false, "strongest_bragg_peak_of_the_cations": 0.214, "barriers_ev": {"electrons": 2.75, "holes": 1.965}, "r2scan_gap_at_one_k_point_ev": 1.545, "largest_force_left_ev_angstrom": 0.119, "structure_from_learned_potential": {"lattice_angstrom": [[9.228, 5.328, 0.0], [-9.228, 5.328, 0.0], [0.0, 0.0, 47.828]], "sites_fractional": [["Si", 0.0014, 0.5037, 0.5724], ["Si", 0.1667, 0.8339, 0.5733], ["Si", 0.0064, 0.008, 0.5734], ["Si", 0.1693, 0.3359, 0.5717], ["Si", 0.3408, 0.6707, 0.5737], ["Si", 0.3324, 0.1709, 0.5736], ["Si", 0.5033, 0.5039, 0.5722], ["Si", 0.6707, 0.8368, 0.572], ["Si", 0.5078, 0.009, 0.574], ["Si", 0.6699, 0.3366, 0.5713], ["Si", 0.8351, 0.67, 0.5711], ["Si", 0.8344, 0.1711, 0.5721], ["C", 0.1721, 0.6694, 0.5605], ["C", 0.3357, 0.0029, 0.5621], ["C", 0.1694, 0.1701, 0.5584], ["C", 0.3362, 0.5038, 0.5597], ["C", 0.5034, 0.8393, 0.5604], ["C", 0.501, 0.3357, 0.5605], ["C", 0.669, 0.6696, 0.5589], ["C", 0.8372, 0.004, 0.5606], ["C", 0.6687, 0.1699, 0.5583], ["C", 0.8356, 0.5032, 0.5587], ["C", 0.0031, 0.8388, 0.5598], ["C", 0.0022, 0.3374, 0.5601], ["Si", 0.168, 0.6671, 0.5205], ["Si", 0.3336, 0.0004, 0.521], ["Si", 0.1671, 0.1669, 0.5198], ["Si", 0.3337, 0.5007, 0.5202], ["Si", 0.5003, 0.8346, 0.5205], ["Si", 0.4996, 0.3336, 0.5204], ["Si", 0.667, 0.667, 0.5198], ["Si", 0.8341, 0.0006, 0.5205], ["Si", 0.6667, 0.1667, 0.5197], ["Si", 0.8336, 0.5002, 0.5197], ["Si", 0.0008, 0.8348, 0.5203], ["Si", 0.0001, 0.3341, 0.5203], ["C", 0.1667, 0.5, 0.5073], ["C", 0.3333, 0.8333, 0.5073], ["C", 0.1667, 1.0, 0.5073], ["C", 0.3333, 0.3333, 0.5073], ["C", 0.5, 0.6667, 0.5073], ["C", 0.5, 0.1667, 0.5073], ["C", 0.6667, 0.5, 0.5073], ["C", 0.8333, 0.8333, 0.5073], ["C", 0.6667, 1.0, 0.5073], ["C", 0.8333, 0.3333, 0.5073], ["C", 0.0, 0.6667, 0.5073], ["C", 0.0, 0.1667, 0.5073], ["Si", 0.1667, 0.5, 0.4677], ["Si", 0.3333, 0.8333, 0.4677], ["Si", 0.1667, 1.0, 0.4677], ["Si", 0.3333, 0.3333, 0.4677], ["Si", 0.5, 0.6667, 0.4677], ["Si", 0.5, 0.1667, 0.4677], ["Si", 0.6667, 0.5, 0.4677], ["Si", 0.8333, 0.8333, 0.4677], ["Si", 0.6667, 1.0, 0.4677], ["Si", 0.8333, 0.3333, 0.4677], ["Si", 0.0, 0.6667, 0.4677], ["Si", 0.0, 0.1667, 0.4677], ["C", 0.1667, 0.6667, 0.4545], ["C", 0.3333, 0.0, 0.4545], ["C", 0.1667, 0.1667, 0.4545], ["C", 0.3333, 0.5, 0.4545], ["C", 0.5, 0.8333, 0.4545], ["C", 0.5, 0.3333, 0.4545], ["C", 0.6667, 0.6667, 0.4545], ["C", 0.8333, 0.0, 0.4545], ["C", 0.6667, 0.1667, 0.4545], ["C", 0.8333, 0.5, 0.4545], ["C", 0.0, 0.8333, 0.4545], ["C", 0.0, 0.3333, 0.4545], ["Si", 0.1667, 0.6667, 0.415], ["Si", 0.3333, 0.0, 0.415], ["Si", 0.1667, 0.1667, 0.415], ["Si", 0.3333, 0.5, 0.415], ["Si", 0.5, 0.8333, 0.415], ["Si", 0.5, 0.3333, 0.415], ["Si", 0.6667, 0.6667, 0.415], ["Si", 0.8333, 0.0, 0.415], ["Si", 0.6667, 0.1667, 0.415], ["Si", 0.8333, 0.5, 0.415], ["Si", 0.0, 0.8333, 0.415], ["Si", 0.0, 0.3333, 0.415], ["C", 1.0, 0.5, 0.402], ["C", 0.1667, 0.8333, 0.402], ["C", 0.0, 0.0, 0.402], ["C", 0.1667, 0.3333, 0.402], ["C", 0.3333, 0.6667, 0.402], ["C", 0.3333, 0.1667, 0.402], ["C", 0.5, 0.5, 0.402], ["C", 0.6667, 0.8333, 0.402], ["C", 0.5, 1.0, 0.402], ["C", 0.6667, 0.3333, 0.402], ["C", 0.8333, 0.6667, 0.402], ["C", 0.8333, 0.1667, 0.402], ["Si", 1.0, 0.5, 0.3624], ["Si", 0.1667, 0.8333, 0.3624], ["Si", 0.0, 0.0, 0.3624], ["Si", 0.1667, 0.3333, 0.3624], ["Si", 0.3333, 0.6667, 0.3624], ["Si", 0.3333, 0.1667, 0.3624], ["Si", 0.5, 0.5, 0.3624], ["Si", 0.6667, 0.8333, 0.3624], ["Si", 0.5, 1.0, 0.3624], ["Si", 0.6667, 0.3333, 0.3624], ["Si", 0.8333, 0.6667, 0.3624], ["Si", 0.8333, 0.1667, 0.3624], ["C", 0.1667, 0.6667, 0.3492], ["C", 0.3333, 0.0, 0.3492], ["C", 0.1667, 0.1667, 0.3492], ["C", 0.3333, 0.5, 0.3492], ["C", 0.5, 0.8333, 0.3492], ["C", 0.5, 0.3333, 0.3492], ["C", 0.6667, 0.6667, 0.3492], ["C", 0.8333, 0.0, 0.3492], ["C", 0.6667, 0.1667, 0.3492], ["C", 0.8333, 0.5, 0.3492], ["C", 0.0, 0.8333, 0.3492], ["C", 0.0, 0.3333, 0.3492], ["H", 0.1667, 0.6667, 0.3268], ["H", 0.3333, 0.0, 0.3268], ["H", 0.1667, 0.1667, 0.3268], ["H", 0.3333, 0.5, 0.3268], ["H", 0.5, 0.8333, 0.3268], ["H", 0.5, 0.3333, 0.3268], ["H", 0.6667, 0.6667, 0.3268], ["H", 0.8333, 0.0, 0.3268], ["H", 0.6667, 0.1667, 0.3268], ["H", 0.8333, 0.5, 0.3268], ["H", 0.0, 0.8333, 0.3268], ["H", 0.0, 0.3333, 0.3268], ["Si", 0.9983, 0.4991, 0.0015], ["Si", 0.1657, 0.8296, 1.0], ["Si", 0.0034, 0.0033, 0.9985], ["Si", 0.1622, 0.3334, 0.0027], ["Si", 0.3357, 0.667, 0.9989], ["Si", 0.3306, 0.1734, 0.0013], ["Si", 0.5031, 0.5031, 0.0004], ["Si", 0.6573, 0.8266, 0.9982], ["Si", 0.4899, 0.9996, 0.9978], ["Si", 0.6652, 0.3374, 0.9995], ["Si", 0.8302, 0.6659, 0.9997], ["Si", 0.8316, 0.1678, 0.9995], ["C", 0.1675, 0.665, 0.013], ["C", 0.3285, 0.0022, 0.0128], ["C", 0.1632, 0.1671, 0.0144], ["C", 0.3347, 0.5003, 0.0128], ["C", 0.4968, 0.837, 0.0125], ["C", 0.4998, 0.3358, 0.0135], ["C", 0.6664, 0.6674, 0.0139], ["C", 0.8309, 0.9978, 0.0104], ["C", 0.6618, 0.1661, 0.0107], ["C", 0.8324, 0.501, 0.0134], ["C", 0.9989, 0.8332, 0.0115], ["C", 0.9952, 0.3321, 0.0151], ["Si", 0.1674, 0.6665, 0.0526], ["Si", 0.3327, 0.0001, 0.0525], ["Si", 0.1657, 0.1662, 0.0533], ["Si", 0.3343, 0.5006, 0.0526], ["Si", 0.4994, 0.8344, 0.052], ["Si", 0.5003, 0.3342, 0.0529], ["Si", 0.6666, 0.6669, 0.0528], ["Si", 0.8329, 0.9993, 0.0516], ["Si", 0.6655, 0.1662, 0.0518], ["Si", 0.8329, 0.5001, 0.0528], ["Si", 0.9996, 0.8334, 0.0521], ["Si", 0.9988, 0.3329, 0.0535], ["C", 0.1667, 0.5, 0.0657], ["C", 0.3333, 0.8333, 0.0657], ["C", 0.1667, 1.0, 0.0657], ["C", 0.3333, 0.3333, 0.0657], ["C", 0.5, 0.6667, 0.0657], ["C", 0.5, 0.1667, 0.0657], ["C", 0.6667, 0.5, 0.0657], ["C", 0.8333, 0.8333, 0.0657], ["C", 0.6667, 1.0, 0.0657], ["C", 0.8333, 0.3333, 0.0657], ["C", 0.0, 0.6667, 0.0657], ["C", 0.0, 0.1667, 0.0657], ["Si", 0.1667, 0.5, 0.1053], ["Si", 0.3333, 0.8333, 0.1053], ["Si", 0.1667, 1.0, 0.1053], ["Si", 0.3333, 0.3333, 0.1053], ["Si", 0.5, 0.6667, 0.1053], ["Si", 0.5, 0.1667, 0.1053], ["Si", 0.6667, 0.5, 0.1053], ["Si", 0.8333, 0.8333, 0.1053], ["Si", 0.6667, 1.0, 0.1053], ["Si", 0.8333, 0.3333, 0.1053], ["Si", 0.0, 0.6667, 0.1053], ["Si", 0.0, 0.1667, 0.1053], ["C", 0.1667, 0.6667, 0.1185], ["C", 0.3333, 0.0, 0.1185], ["C", 0.1667, 0.1667, 0.1185], ["C", 0.3333, 0.5, 0.1185], ["C", 0.5, 0.8333, 0.1185], ["C", 0.5, 0.3333, 0.1185], ["C", 0.6667, 0.6667, 0.1185], ["C", 0.8333, 0.0, 0.1185], ["C", 0.6667, 0.1667, 0.1185], ["C", 0.8333, 0.5, 0.1185], ["C", 0.0, 0.8333, 0.1185], ["C", 0.0, 0.3333, 0.1185], ["Si", 0.1667, 0.6667, 0.1579], ["Si", 0.3333, 0.0, 0.1579], ["Si", 0.1667, 0.1667, 0.1579], ["Si", 0.3333, 0.5, 0.1579], ["Si", 0.5, 0.8333, 0.1579], ["Si", 0.5, 0.3333, 0.1579], ["Si", 0.6667, 0.6667, 0.1579], ["Si", 0.8333, 0.0, 0.1579], ["Si", 0.6667, 0.1667, 0.1579], ["Si", 0.8333, 0.5, 0.1579], ["Si", 0.0, 0.8333, 0.1579], ["Si", 0.0, 0.3333, 0.1579], ["C", 1.0, 0.5, 0.171], ["C", 0.1667, 0.8333, 0.171], ["C", 0.0, 0.0, 0.171], ["C", 0.1667, 0.3333, 0.171], ["C", 0.3333, 0.6667, 0.171], ["C", 0.3333, 0.1667, 0.171], ["C", 0.5, 0.5, 0.171], ["C", 0.6667, 0.8333, 0.171], ["C", 0.5, 1.0, 0.171], ["C", 0.6667, 0.3333, 0.171], ["C", 0.8333, 0.6667, 0.171], ["C", 0.8333, 0.1667, 0.171], ["Si", 1.0, 0.5, 0.2106], ["Si", 0.1667, 0.8333, 0.2106], ["Si", 0.0, 0.0, 0.2106], ["Si", 0.1667, 0.3333, 0.2106], ["Si", 0.3333, 0.6667, 0.2106], ["Si", 0.3333, 0.1667, 0.2106], ["Si", 0.5, 0.5, 0.2106], ["Si", 0.6667, 0.8333, 0.2106], ["Si", 0.5, 1.0, 0.2106], ["Si", 0.6667, 0.3333, 0.2106], ["Si", 0.8333, 0.6667, 0.2106], ["Si", 0.8333, 0.1667, 0.2106], ["C", 0.1667, 0.6667, 0.2238], ["C", 0.3333, 0.0, 0.2238], ["C", 0.1667, 0.1667, 0.2238], ["C", 0.3333, 0.5, 0.2238], ["C", 0.5, 0.8333, 0.2238], ["C", 0.5, 0.3333, 0.2238], ["C", 0.6667, 0.6667, 0.2238], ["C", 0.8333, 0.0, 0.2238], ["C", 0.6667, 0.1667, 0.2238], ["C", 0.8333, 0.5, 0.2238], ["C", 0.0, 0.8333, 0.2238], ["C", 0.0, 0.3333, 0.2238], ["H", 0.1667, 0.6667, 0.2461], ["H", 0.3333, 0.0, 0.2461], ["H", 0.1667, 0.1667, 0.2461], ["H", 0.3333, 0.5, 0.2461], ["H", 0.5, 0.8333, 0.2461], ["H", 0.5, 0.3333, 0.2461], ["H", 0.6667, 0.6667, 0.2461], ["H", 0.8333, 0.0, 0.2461], ["H", 0.6667, 0.1667, 0.2461], ["H", 0.8333, 0.5, 0.2461], ["H", 0.0, 0.8333, 0.2461], ["H", 0.0, 0.3333, 0.2461], ["O", 0.7047, 0.0619, 0.8312], ["O", 0.5597, 0.7237, 0.917], ["Si", 0.6087, 0.1408, 0.8373], ["Si", 0.6393, 0.3727, 0.7416], ["O", 0.6189, 0.9716, 0.7346], ["Si", 0.7087, 0.9297, 0.8149], ["O", 0.5909, 0.1405, 0.8702], ["Si", 0.0678, 0.4159, 0.8009], ["O", 0.1057, 0.2189, 0.7059], ["O", 0.3691, 0.7735, 0.7541], ["O", 0.9141, 0.4287, 0.69], ["Si", 0.6164, 0.9891, 0.7006], ["O", 0.5592, 0.2632, 0.7172], ["O", 0.673, 0.3242, 0.6054], ["O", 0.9676, 0.2519, 0.6616], ["O", 0.9973, 0.481, 0.9673], ["O", 0.029, 0.0362, 0.6075], ["O", 0.5492, 0.6099, 0.7034], ["O", 0.6637, 0.4902, 0.9178], ["Si", 0.954, 0.5412, 0.7162], ["O", 0.6222, 0.7835, 0.8316], ["O", 0.2376, 0.0106, 0.9304], ["O", 0.8779, 0.9673, 0.8074], ["O", 0.996, 0.5236, 0.6066], ["O", 0.1477, 0.9691, 0.8141], ["Ba", 0.326, 0.1235, 0.6924], ["O", 0.2907, 0.0657, 0.8615], ["Si", 0.5448, 0.8476, 0.7581], ["Si", 0.22, 0.2829, 0.821], ["Si", 0.3074, 0.9107, 0.944], ["O", 0.3415, 0.4936, 0.9288], ["O", 0.6984, 0.3053, 0.8251], ["O", 0.9051, 0.3458, 0.788], ["Ba", 0.9306, 0.1539, 0.7458], ["O", 0.8486, 0.6681, 0.6053], ["O", 0.2306, 0.4666, 0.674], ["O", 0.096, 0.922, 0.6711], ["Si", 0.6841, 0.1903, 0.6195], ["Si", 0.0086, 0.9772, 0.8291], ["O", 0.3524, 0.6623, 0.9652], ["O", 0.9793, 0.6575, 0.6515], ["O", 0.0903, 0.1508, 0.8387], ["Si", 0.7733, 0.387, 0.7957], ["O", 0.7978, 0.7305, 0.6741], ["Si", 0.987, 0.6637, 0.6185], ["Ba", 0.1363, 0.8026, 0.878], ["O", 0.194, 0.3966, 0.881], ["O", 0.5102, 0.5263, 0.6064], ["Si", 0.0018, 0.3404, 0.9554], ["O", 0.3725, 0.6736, 0.6085], ["Si", 0.3099, 0.0799, 0.8284], ["Si", 0.2192, 0.502, 0.8544], ["Si", 0.2434, 0.6026, 0.7516], ["O", 0.1877, 0.2132, 0.6535], ["Si", 0.5033, 0.5729, 0.7362], ["Si", 0.1985, 0.3747, 0.9142], ["Si", 0.5214, 0.6724, 0.6196], ["O", 0.6244, 0.7903, 0.9657], ["Si", 0.1702, 0.1834, 0.6206], ["O", 0.1392, 0.8057, 0.6074], ["Ba", 0.5347, 0.86, 0.881], ["O", 0.323, 0.1984, 0.9676], ["O", 0.815, 0.4871, 0.7356], ["O", 0.1753, 0.5567, 0.7825], ["O", 0.5893, 0.7242, 0.7533], ["O", 0.3429, 0.2389, 0.8149], ["O", 0.2785, 0.6661, 0.8617], ["O", 0.6585, 0.3613, 0.9657], ["O", 0.7605, 0.1524, 0.6998], ["O", 0.1762, 0.8163, 0.9661], ["O", 0.6819, 0.8885, 0.6884], ["Ba", 0.2674, 0.702, 0.6654], ["O", 0.8135, 0.6463, 0.9655], ["O", 0.3328, 0.8493, 0.9161], ["O", 0.9973, 0.6985, 0.7038], ["O", 0.713, 0.2295, 0.652], ["O", 0.8188, 0.1781, 0.606], ["O", 0.3298, 0.5203, 0.7406], ["O", 0.107, 0.5654, 0.7304], ["O", 0.6326, 0.9338, 0.7852], ["O", 0.5366, 0.0406, 0.6085], ["O", 0.6583, 0.8166, 0.6061], ["O", 0.0415, 0.3585, 0.923], ["O", 0.9377, 0.8504, 0.8515], ["Si", 0.1856, 0.1139, 0.9461], ["Si", 0.6478, 0.7284, 0.6802], ["O", 0.3114, 0.1763, 0.6077], ["O", 0.4674, 0.952, 0.6869], ["O", 0.4495, 0.0604, 0.8205], ["O", 0.5392, 0.6822, 0.6527], ["O", 0.3097, 0.4461, 0.8342], ["Si", 0.8408, 0.2704, 0.6753], ["Ba", 0.4724, 0.23, 0.9018], ["Ba", 0.7021, 0.6044, 0.8379], ["O", 0.0368, 0.0229, 0.9642], ["O", 0.5269, 0.5184, 0.9648], ["O", 0.8275, 0.5523, 0.7999], ["O", 0.1372, 0.3274, 0.969], ["O", 0.652, 0.3037, 0.7712], ["Si", 0.9668, 0.766, 0.6755], ["O", 0.5533, 0.4643, 0.7477], ["O", 0.4572, 0.9983, 0.9635], ["O", 0.1691, 0.3219, 0.6057], ["Si", 0.6745, 0.5086, 0.9501], ["Si", 0.4777, 0.6501, 0.9449], ["Si", 0.1272, 0.2967, 0.676], ["O", 0.1868, 0.215, 0.9206], ["O", 0.0725, 0.4471, 0.834], ["O", 0.8532, 0.1953, 0.9652], ["O", 0.1279, 0.3014, 0.7943]]}, "structure_after_r2scan": {"lattice_angstrom": [[9.228, 5.328, 0.0], [-9.228, 5.328, 0.0], [0.0, 0.0, 47.828]], "sites_fractional": [["Si", 0.0009, 0.5021, 0.5728], ["Si", 0.1657, 0.8322, 0.5736], ["Si", 0.0052, 0.0049, 0.5732], ["Si", 0.1687, 0.3332, 0.5724], ["Si", 0.3394, 0.6682, 0.5738], ["Si", 0.332, 0.1685, 0.5736], ["Si", 0.5025, 0.5018, 0.5724], ["Si", 0.6692, 0.8342, 0.5725], ["Si", 0.5064, 0.006, 0.5739], ["Si", 0.6693, 0.3341, 0.572], ["Si", 0.8346, 0.6679, 0.5716], ["Si", 0.834, 0.1688, 0.5724], ["C", 0.1715, 0.6679, 0.5607], ["C", 0.3348, 0.0008, 0.562], ["C", 0.1688, 0.1683, 0.5585], ["C", 0.3349, 0.5012, 0.5599], ["C", 0.5025, 0.837, 0.5605], ["C", 0.501, 0.334, 0.5607], ["C", 0.6689, 0.6679, 0.5592], ["C", 0.8359, 0.0016, 0.5608], ["C", 0.6684, 0.1681, 0.5584], ["C", 0.8345, 0.5009, 0.5591], ["C", 0.0021, 0.8365, 0.5598], ["C", 0.0021, 0.3357, 0.5605], ["Si", 0.168, 0.6668, 0.5207], ["Si", 0.3333, 0.9999, 0.5211], ["Si", 0.167, 0.1667, 0.5199], ["Si", 0.3333, 0.5001, 0.5204], ["Si", 0.5001, 0.8342, 0.5207], ["Si", 0.4998, 0.3334, 0.5206], ["Si", 0.6672, 0.6668, 0.52], ["Si", 0.8337, 1.0, 0.5206], ["Si", 0.6667, 0.1666, 0.5198], ["Si", 0.8333, 0.4997, 0.52], ["Si", 0.0006, 0.8344, 0.5204], ["Si", 0.0002, 0.3339, 0.5205], ["C", 0.1667, 0.5, 0.5073], ["C", 0.3333, 0.8333, 0.5073], ["C", 0.1667, 1.0, 0.5073], ["C", 0.3333, 0.3333, 0.5073], ["C", 0.5, 0.6667, 0.5073], ["C", 0.5, 0.1667, 0.5073], ["C", 0.6667, 0.5, 0.5073], ["C", 0.8333, 0.8333, 0.5073], ["C", 0.6667, 1.0, 0.5073], ["C", 0.8333, 0.3333, 0.5073], ["C", 0.0, 0.6667, 0.5073], ["C", 0.0, 0.1667, 0.5073], ["Si", 0.1667, 0.5, 0.4677], ["Si", 0.3333, 0.8333, 0.4677], ["Si", 0.1667, 1.0, 0.4677], ["Si", 0.3333, 0.3333, 0.4677], ["Si", 0.5, 0.6667, 0.4677], ["Si", 0.5, 0.1667, 0.4677], ["Si", 0.6667, 0.5, 0.4677], ["Si", 0.8333, 0.8333, 0.4677], ["Si", 0.6667, 1.0, 0.4677], ["Si", 0.8333, 0.3333, 0.4677], ["Si", 0.0, 0.6667, 0.4677], ["Si", 0.0, 0.1667, 0.4677], ["C", 0.1667, 0.6667, 0.4545], ["C", 0.3333, 0.0, 0.4545], ["C", 0.1667, 0.1667, 0.4545], ["C", 0.3333, 0.5, 0.4545], ["C", 0.5, 0.8333, 0.4545], ["C", 0.5, 0.3333, 0.4545], ["C", 0.6667, 0.6667, 0.4545], ["C", 0.8333, 0.0, 0.4545], ["C", 0.6667, 0.1667, 0.4545], ["C", 0.8333, 0.5, 0.4545], ["C", 0.0, 0.8333, 0.4545], ["C", 0.0, 0.3333, 0.4545], ["Si", 0.1667, 0.6667, 0.415], ["Si", 0.3333, 0.0, 0.415], ["Si", 0.1667, 0.1667, 0.415], ["Si", 0.3333, 0.5, 0.415], ["Si", 0.5, 0.8333, 0.415], ["Si", 0.5, 0.3333, 0.415], ["Si", 0.6667, 0.6667, 0.415], ["Si", 0.8333, 0.0, 0.415], ["Si", 0.6667, 0.1667, 0.415], ["Si", 0.8333, 0.5, 0.415], ["Si", 0.0, 0.8333, 0.415], ["Si", 0.0, 0.3333, 0.415], ["C", 1.0, 0.5, 0.402], ["C", 0.1667, 0.8333, 0.402], ["C", 0.0, 0.0, 0.402], ["C", 0.1667, 0.3333, 0.402], ["C", 0.3333, 0.6667, 0.402], ["C", 0.3333, 0.1667, 0.402], ["C", 0.5, 0.5, 0.402], ["C", 0.6667, 0.8333, 0.402], ["C", 0.5, 1.0, 0.402], ["C", 0.6667, 0.3333, 0.402], ["C", 0.8333, 0.6667, 0.402], ["C", 0.8333, 0.1667, 0.402], ["Si", 1.0, 0.5, 0.3624], ["Si", 0.1667, 0.8333, 0.3624], ["Si", 0.0, 0.0, 0.3624], ["Si", 0.1667, 0.3333, 0.3624], ["Si", 0.3333, 0.6667, 0.3624], ["Si", 0.3333, 0.1667, 0.3624], ["Si", 0.5, 0.5, 0.3624], ["Si", 0.6667, 0.8333, 0.3624], ["Si", 0.5, 1.0, 0.3624], ["Si", 0.6667, 0.3333, 0.3624], ["Si", 0.8333, 0.6667, 0.3624], ["Si", 0.8333, 0.1667, 0.3624], ["C", 0.1667, 0.6667, 0.3492], ["C", 0.3333, 0.0, 0.3492], ["C", 0.1667, 0.1667, 0.3492], ["C", 0.3333, 0.5, 0.3492], ["C", 0.5, 0.8333, 0.3492], ["C", 0.5, 0.3333, 0.3492], ["C", 0.6667, 0.6667, 0.3492], ["C", 0.8333, 0.0, 0.3492], ["C", 0.6667, 0.1667, 0.3492], ["C", 0.8333, 0.5, 0.3492], ["C", 0.0, 0.8333, 0.3492], ["C", 0.0, 0.3333, 0.3492], ["H", 0.1667, 0.6667, 0.3268], ["H", 0.3333, 0.0, 0.3268], ["H", 0.1667, 0.1667, 0.3268], ["H", 0.3333, 0.5, 0.3268], ["H", 0.5, 0.8333, 0.3268], ["H", 0.5, 0.3333, 0.3268], ["H", 0.6667, 0.6667, 0.3268], ["H", 0.8333, 0.0, 0.3268], ["H", 0.6667, 0.1667, 0.3268], ["H", 0.8333, 0.5, 0.3268], ["H", 0.0, 0.8333, 0.3268], ["H", 0.0, 0.3333, 0.3268], ["Si", 0.9983, 0.4972, 0.0013], ["Si", 0.1656, 0.8274, 0.0002], ["Si", 0.004, 0.001, 0.9986], ["Si", 0.1619, 0.3311, 0.0028], ["Si", 0.3357, 0.6648, 0.9992], ["Si", 0.3306, 0.1708, 0.0016], ["Si", 0.5022, 0.5002, 0.0008], ["Si", 0.6571, 0.8249, 0.9986], ["Si", 0.49, 0.9971, 0.9983], ["Si", 0.6646, 0.3348, 0.9998], ["Si", 0.8289, 0.6628, 0.9995], ["Si", 0.8313, 0.1658, 0.9996], ["C", 0.1671, 0.6629, 0.0131], ["C", 0.3284, 0.0002, 0.013], ["C", 0.1633, 0.1653, 0.0145], ["C", 0.3339, 0.4979, 0.013], ["C", 0.4968, 0.8352, 0.0129], ["C", 0.4995, 0.3335, 0.0137], ["C", 0.6662, 0.6655, 0.0139], ["C", 0.8313, 0.9962, 0.0103], ["C", 0.6617, 0.164, 0.011], ["C", 0.8325, 0.4991, 0.0133], ["C", 0.998, 0.8305, 0.0114], ["C", 0.9952, 0.3305, 0.0151], ["Si", 0.1672, 0.6659, 0.0525], ["Si", 0.3325, 0.9998, 0.0525], ["Si", 0.1656, 0.1659, 0.0532], ["Si", 0.334, 0.5, 0.0527], ["Si", 0.4993, 0.834, 0.0521], ["Si", 0.5001, 0.3337, 0.0529], ["Si", 0.6667, 0.6665, 0.0527], ["Si", 0.833, 0.999, 0.0515], ["Si", 0.6655, 0.1659, 0.0518], ["Si", 0.8331, 0.4998, 0.0526], ["Si", 0.9993, 0.8327, 0.0519], ["Si", 0.9987, 0.3327, 0.0534], ["C", 0.1667, 0.5, 0.0657], ["C", 0.3333, 0.8333, 0.0657], ["C", 0.1667, 1.0, 0.0657], ["C", 0.3333, 0.3333, 0.0657], ["C", 0.5, 0.6667, 0.0657], ["C", 0.5, 0.1667, 0.0657], ["C", 0.6667, 0.5, 0.0657], ["C", 0.8333, 0.8333, 0.0657], ["C", 0.6667, 1.0, 0.0657], ["C", 0.8333, 0.3333, 0.0657], ["C", 0.0, 0.6667, 0.0657], ["C", 0.0, 0.1667, 0.0657], ["Si", 0.1667, 0.5, 0.1053], ["Si", 0.3333, 0.8333, 0.1053], ["Si", 0.1667, 1.0, 0.1053], ["Si", 0.3333, 0.3333, 0.1053], ["Si", 0.5, 0.6667, 0.1053], ["Si", 0.5, 0.1667, 0.1053], ["Si", 0.6667, 0.5, 0.1053], ["Si", 0.8333, 0.8333, 0.1053], ["Si", 0.6667, 1.0, 0.1053], ["Si", 0.8333, 0.3333, 0.1053], ["Si", 0.0, 0.6667, 0.1053], ["Si", 0.0, 0.1667, 0.1053], ["C", 0.1667, 0.6667, 0.1185], ["C", 0.3333, 0.0, 0.1185], ["C", 0.1667, 0.1667, 0.1185], ["C", 0.3333, 0.5, 0.1185], ["C", 0.5, 0.8333, 0.1185], ["C", 0.5, 0.3333, 0.1185], ["C", 0.6667, 0.6667, 0.1185], ["C", 0.8333, 0.0, 0.1185], ["C", 0.6667, 0.1667, 0.1185], ["C", 0.8333, 0.5, 0.1185], ["C", 0.0, 0.8333, 0.1185], ["C", 0.0, 0.3333, 0.1185], ["Si", 0.1667, 0.6667, 0.1579], ["Si", 0.3333, 0.0, 0.1579], ["Si", 0.1667, 0.1667, 0.1579], ["Si", 0.3333, 0.5, 0.1579], ["Si", 0.5, 0.8333, 0.1579], ["Si", 0.5, 0.3333, 0.1579], ["Si", 0.6667, 0.6667, 0.1579], ["Si", 0.8333, 0.0, 0.1579], ["Si", 0.6667, 0.1667, 0.1579], ["Si", 0.8333, 0.5, 0.1579], ["Si", 0.0, 0.8333, 0.1579], ["Si", 0.0, 0.3333, 0.1579], ["C", 1.0, 0.5, 0.171], ["C", 0.1667, 0.8333, 0.171], ["C", 0.0, 0.0, 0.171], ["C", 0.1667, 0.3333, 0.171], ["C", 0.3333, 0.6667, 0.171], ["C", 0.3333, 0.1667, 0.171], ["C", 0.5, 0.5, 0.171], ["C", 0.6667, 0.8333, 0.171], ["C", 0.5, 1.0, 0.171], ["C", 0.6667, 0.3333, 0.171], ["C", 0.8333, 0.6667, 0.171], ["C", 0.8333, 0.1667, 0.171], ["Si", 1.0, 0.5, 0.2106], ["Si", 0.1667, 0.8333, 0.2106], ["Si", 0.0, 0.0, 0.2106], ["Si", 0.1667, 0.3333, 0.2106], ["Si", 0.3333, 0.6667, 0.2106], ["Si", 0.3333, 0.1667, 0.2106], ["Si", 0.5, 0.5, 0.2106], ["Si", 0.6667, 0.8333, 0.2106], ["Si", 0.5, 1.0, 0.2106], ["Si", 0.6667, 0.3333, 0.2106], ["Si", 0.8333, 0.6667, 0.2106], ["Si", 0.8333, 0.1667, 0.2106], ["C", 0.1667, 0.6667, 0.2238], ["C", 0.3333, 0.0, 0.2238], ["C", 0.1667, 0.1667, 0.2238], ["C", 0.3333, 0.5, 0.2238], ["C", 0.5, 0.8333, 0.2238], ["C", 0.5, 0.3333, 0.2238], ["C", 0.6667, 0.6667, 0.2238], ["C", 0.8333, 0.0, 0.2238], ["C", 0.6667, 0.1667, 0.2238], ["C", 0.8333, 0.5, 0.2238], ["C", 0.0, 0.8333, 0.2238], ["C", 0.0, 0.3333, 0.2238], ["H", 0.1667, 0.6667, 0.2461], ["H", 0.3333, 0.0, 0.2461], ["H", 0.1667, 0.1667, 0.2461], ["H", 0.3333, 0.5, 0.2461], ["H", 0.5, 0.8333, 0.2461], ["H", 0.5, 0.3333, 0.2461], ["H", 0.6667, 0.6667, 0.2461], ["H", 0.8333, 0.0, 0.2461], ["H", 0.6667, 0.1667, 0.2461], ["H", 0.8333, 0.5, 0.2461], ["H", 0.0, 0.8333, 0.2461], ["H", 0.0, 0.3333, 0.2461], ["O", 0.6936, 0.0235, 0.8306], ["O", 0.5717, 0.7025, 0.9184], ["Si", 0.6001, 0.1033, 0.8382], ["Si", 0.6296, 0.3391, 0.7444], ["O", 0.6081, 0.9526, 0.7376], ["Si", 0.7036, 0.8893, 0.8165], ["O", 0.581, 0.095, 0.8712], ["Si", 0.0557, 0.3862, 0.8014], ["O", 0.0957, 0.1874, 0.7068], ["O", 0.3611, 0.7396, 0.7549], ["O", 0.904, 0.3972, 0.6908], ["Si", 0.6026, 0.9593, 0.7033], ["O", 0.5484, 0.2206, 0.7214], ["O", 0.6725, 0.3183, 0.6062], ["O", 0.9565, 0.2195, 0.6625], ["O", 0.9986, 0.4779, 0.9671], ["O", 0.0273, 0.0299, 0.6074], ["O", 0.5277, 0.5608, 0.7012], ["O", 0.6616, 0.475, 0.9175], ["Si", 0.9418, 0.507, 0.7172], ["O", 0.6274, 0.7491, 0.8353], ["O", 0.2444, 0.0068, 0.9306], ["O", 0.8746, 0.9343, 0.8092], ["O", 0.9971, 0.5226, 0.6071], ["O", 0.1437, 0.9378, 0.8164], ["Ba", 0.3237, 0.1005, 0.6934], ["O", 0.3, 0.0622, 0.8615], ["Si", 0.5368, 0.8138, 0.7582], ["Si", 0.2117, 0.2543, 0.8205], ["Si", 0.3094, 0.9036, 0.9445], ["O", 0.3349, 0.4908, 0.9289], ["O", 0.6923, 0.2719, 0.8285], ["O", 0.8914, 0.3173, 0.7899], ["Ba", 0.9245, 0.1136, 0.7476], ["O", 0.849, 0.6656, 0.6059], ["O", 0.2175, 0.4363, 0.6759], ["O", 0.0767, 0.903, 0.6782], ["Si", 0.6811, 0.1817, 0.6196], ["Si", 0.0062, 0.9499, 0.831], ["O", 0.3526, 0.6574, 0.9655], ["O", 0.9811, 0.6537, 0.6522], ["O", 0.0867, 0.1243, 0.8393], ["Si", 0.7642, 0.3612, 0.7995], ["O", 0.7822, 0.7015, 0.6748], ["Si", 0.9879, 0.6625, 0.6191], ["Ba", 0.1536, 0.7924, 0.8765], ["O", 0.1916, 0.3799, 0.8809], ["O", 0.5085, 0.5229, 0.6066], ["Si", 0.0009, 0.336, 0.9553], ["O", 0.3687, 0.6688, 0.6087], ["Si", 0.3089, 0.059, 0.8282], ["Si", 0.2179, 0.4797, 0.8535], ["Si", 0.2338, 0.5703, 0.7518], ["O", 0.1816, 0.1915, 0.6538], ["Si", 0.4911, 0.5376, 0.7347], ["Si", 0.1964, 0.3656, 0.9142], ["Si", 0.5171, 0.6677, 0.6198], ["O", 0.6213, 0.7864, 0.9663], ["Si", 0.1685, 0.1754, 0.6206], ["O", 0.1384, 0.8051, 0.6078], ["Ba", 0.5396, 0.8313, 0.8819], ["O", 0.3242, 0.1944, 0.9678], ["O", 0.807, 0.4447, 0.7379], ["O", 0.1628, 0.5241, 0.7823], ["O", 0.5828, 0.697, 0.7484], ["O", 0.3315, 0.2087, 0.8124], ["O", 0.2838, 0.6457, 0.8602], ["O", 0.6561, 0.3561, 0.966], ["O", 0.7489, 0.119, 0.7001], ["O", 0.1775, 0.8127, 0.9665], ["O", 0.6614, 0.8487, 0.6937], ["Ba", 0.2508, 0.6683, 0.6683], ["O", 0.8087, 0.64, 0.9652], ["O", 0.3365, 0.8392, 0.9171], ["O", 0.9729, 0.6605, 0.7052], ["O", 0.7054, 0.209, 0.6527], ["O", 0.8175, 0.1732, 0.6063], ["O", 0.3194, 0.4864, 0.7409], ["O", 0.0999, 0.5383, 0.7302], ["O", 0.6228, 0.8773, 0.7866], ["O", 0.5339, 0.0344, 0.6083], ["O", 0.6543, 0.8123, 0.6066], ["O", 0.0379, 0.3484, 0.9228], ["O", 0.9411, 0.8311, 0.855], ["Si", 0.1888, 0.1077, 0.9462], ["Si", 0.631, 0.6965, 0.6811], ["O", 0.3107, 0.1714, 0.6077], ["O", 0.4537, 0.9207, 0.6892], ["O", 0.4433, 0.0309, 0.8207], ["O", 0.5303, 0.6714, 0.653], ["O", 0.3032, 0.4166, 0.8338], ["Si", 0.8301, 0.239, 0.676], ["Ba", 0.4804, 0.2078, 0.9018], ["Ba", 0.7136, 0.5792, 0.8473], ["O", 0.0402, 0.0174, 0.9644], ["O", 0.5238, 0.5124, 0.9648], ["O", 0.8235, 0.5256, 0.8062], ["O", 0.1354, 0.3231, 0.9691], ["O", 0.6387, 0.2845, 0.7757], ["Si", 0.9524, 0.7426, 0.6782], ["O", 0.5473, 0.4364, 0.7474], ["O", 0.4581, 0.9935, 0.964], ["O", 0.1684, 0.316, 0.6064], ["Si", 0.6713, 0.5011, 0.9498], ["Si", 0.4777, 0.6411, 0.9457], ["Si", 0.1161, 0.2658, 0.6771], ["O", 0.1881, 0.2084, 0.9211], ["O", 0.068, 0.4229, 0.8343], ["O", 0.8517, 0.1926, 0.9654], ["O", 0.1136, 0.27, 0.7947]]}, "definitions": "The barrier for holes is the channel's valence edge less the insulator's, and that for electrons is the insulator's conduction edge less the channel's. By our own rule, the glass's valence edge passes over one filled level for every 20 anions, which in oxides usually puts it 0.2 to 0.7 eV under the highest, and with nitrogen can put it further. Its conduction edge passes over up to as many empty levels that are spread over fewer than ten atoms.", "run_times": ["r²SCAN and HSE06 on the channel's crystal (8 atoms): 8 s on 16 vCPUs (Intel Xeon).", "melt, quench and vibrations of the glass with PET-MAD, 6 runs (112 atoms): 2,638 to 3,218 s each on 4 vCPUs (AMD EPYC).", "r²SCAN relaxation of the glass in the DFT code, 6 runs (112 atoms): 131 to 828 s each on 16 vCPUs (AMD EPYC, Intel Xeon).", "levels of the glass in the DFT code, once with HSE06 and twice with dielectric-dependent PBE0, 6 runs (112 atoms): 359 to 433 s each on 16 vCPUs (AMD EPYC).", "melt and quench of the insulator on the channel with PET-MAD, 10 runs (278 atoms): 1,139 to 3,439 s each on 16 vCPUs (AMD EPYC, Intel Xeon).", "r²SCAN relaxation of the stack in the DFT code, 10 runs (374 atoms): 170 to 473 s each on 16 vCPUs (Intel Xeon)."]}